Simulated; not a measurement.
{"property": "hyperfine couplings of a paramagnetic defect, as ESR and ENDOR would see them", "host": "α-quartz SiO₂", "formula": "SiO2", "defect": "C on a site of O next to Zr on a site of Si", "symbol": "C_O–Zr_Si", "charge": 1, "spin_S": "1/2", "method": "Every coupling is calculated by DFT, and not measured, in the plane-wave PAW program VASP 6.6.1 (a patched build), with the tensors as in Szász, Hornos, Marsman and Gali (Phys. Rev. B 88, 075202). Each is under its method's name: the screened hybrid HSE06; DD-PBE0, an unscreened hybrid with a share of 1/ε∞ = 0.417 of exact exchange (with ε∞ from r²SCAN in our DFT code); the meta-GGA r²SCAN; or the GGA PBEsol. With less exact exchange a trapped carrier tends to spread further. The cell has 144 sites, on r²SCAN's lattice from our DFT code, with the Γ point alone, a cutoff of 400 eV and the PAW files C, O, Si_GW and Zr_sv_GW. The starting structure and the spin came from an earlier search over sites, shapes and spins, in r²SCAN and HSE06 in our DFT code. HSE06 relaxed it at that spin, aiming at forces under 0.05 eV/Å. Each method was then made self-consistent at that one structure and spin, from HSE06's orbitals. The contact term includes VASP's perturbative term for the core's polarisation at C and O, which VASP finds with a GGA's potential in every method. It leaves out the frozen core's polarisation at Si and Zr. The calculation is scalar-relativistic, with no spin–orbit coupling, and so has no g shift and no orbital term. It has no vibrations either. Nuclear spins, moments and abundances are from EasySpin's table, after Stone (IAEA INDC(NDS)-0658 and 0650).", "lab_check": "For nuclei other than transition-metal guests' own, the method passed its check against 73 measured couplings of 45 centres: HSE06's median error in a coupling's size was 7%, with 65 within 30%. DD-PBE0's was 7%, r²SCAN's 10% and PBEsol's 19%. HSE06's median error in 16 measured quadrupole couplings' sizes was 8%, and 58 of 71 centres had the point group of their source's model. Signs weren't checked, and many of the measured values were read from abstracts or from others' tables. Another 8 measured centres have no finished calculation.", "known_error": "In tests in HSE06 on a few centres, the largest coupling of the atom with the most spin changed by up to 7% in a cell twice as large (5 centres, in SiC, AlN, Si₃N₄ and HfO₂), by up to 3% with a higher cutoff and finer grids (9 centres), and by under 1% when relaxed further (10). In the first two of those tests, weaker couplings changed by up to 11% and 6%. All of those were at the Γ point. For five more centres in smaller cells of InGaZnO₄, In₂O₃ and ZnO, three of them at a mean-value point, the higher cutoff and finer grids changed none by over 4%. In narrower gaps the spin reaches further, and the errors are larger: for Se⁺ in Si, in PBEsol, 512 sites on a mesh changed the nearest Si's coupling by about 20%, and a weaker one by over a factor of two. Each PAW file was tested on a few small radicals or free ions, against all-electron X2C in PySCF in the same functional, with the coupling's operator by our own code. Each isotope below has VASP's error in a for the worst test with s-like spin, and for the worst with pure p or d spin, whose a comes from polarisation alone, where there was such a test. Those errors are percentages of the all-electron HSE06 value, and a positive one lies on the side away from zero. With p or d spin, much of r²SCAN's and PBEsol's difference from HSE06 in a is this error in the core's treatment, so b and the atoms' spins compare the functionals more fairly. The field gradients weren't tested in that way. Quadrupole couplings of B, Zn, Ga, Ge and In may be somewhat off. Searching 61 defects again, with three times the random moves, found a lower state at 7 of their 183 stable charges (4%).", "definitions": "Couplings are for H = S·A·I, with the state's whole spin S, and include the sign of the isotope's magnetic moment. The isotropic part a is the contact term. The axial part b is half of the dipolar principal value of largest size, so an axial tensor has a + 2b along its axis and a − b across it. At g = 2, 28.0 MHz splits a line by 1 mT. Vzz is the electric field gradient's principal value of largest size, and η is |Vxx − Vyy|/|Vzz|. In the methods other than HSE06, b and Vzz are from the principal values whose axes lie nearest to HSE06's. An atom's spin is the net spin, in electrons, of all the space that is nearer to it than to any other atom, so a vacancy's is shared among its neighbours. The parts by angular momentum are those within its PAW sphere, which misses much of a diffuse orbital and can take in some of a neighbour's. Places are in Å from the defect's middle. They and the axes are in the Cartesian frame of the primitive cell below. A small v is a vacancy.", "notes": ["The search met a lower state, at this charge or another, in which the host had rearranged further or another defect had formed. That state wasn't taken as a start.", "A small a of Zr is rough, and wasn't used in finding the point group. The couplings were calculated with VASP's fine grid doubled. "], "structure_in_HSE06": {"in_words": "One C lies 0.77 Å from a 2-fold site of O, with 1 O at 1.35 Å, 1 Si at 1.82 Å and 1 Zr at 2.13 Å. One Zr lies between the sites, with 5 O at 1.89 to 2.58 Å and 1 C at 2.13 Å. A 4-fold site of Si is empty, 1.52 Å from the C and 1.57 Å from the Zr. Those two atoms are 2.13 Å apart.", "atoms_as_element_x_y_z_spin": ["C 0.16 -1.10 0.17 0.63", "Zr -0.72 0.73 -0.50 0.07", "O 1.12 -0.85 1.08 0.13", "O 1.02 1.18 -1.22 0.04", "Si -0.22 -2.20 -1.23 0.04", "O -0.56 1.69 1.13 0.01", "O -1.39 -1.23 -2.03 0.01"]}, "spin_on_all_atoms_by_element": {"HSE06": {"C": 0.63, "O": 0.25, "Si": 0.05, "Zr": 0.07}, "DD-PBE0": {"C": 0.66, "O": 0.23, "Si": 0.05, "Zr": 0.06}, "r²SCAN": {"C": 0.63, "O": 0.25, "Si": 0.04, "Zr": 0.07}, "PBEsol": {"C": 0.57, "O": 0.29, "Si": 0.05, "Zr": 0.09}}, "isotopes": {"¹³C": {"I": "1/2", "γ/2π_MHz/T": 10.708, "natural_abundance_percent": 1.07, "tests_on_radicals": {"with s-like spin": {"all_electron_a_in_HSE06_MHz": 288, "VASP's_error_percent": {"HSE06": 1, "r²SCAN": 9, "PBEsol": 5}}, "with pure p spin": {"all_electron_a_in_HSE06_MHz": 83.2, "VASP's_error_percent": {"HSE06": 5, "r²SCAN": 40, "PBEsol": 19}}, "VASP's_error_in_b_in_HSE06_percent": 3}}, "⁹¹Zr": {"I": "5/2", "γ/2π_MHz/T": -3.975, "Q_barn": -0.176, "natural_abundance_percent": 11.22, "tests_on_radicals": {"with pure d spin": {"all_electron_a_in_HSE06_MHz": 241, "VASP's_error_percent": {"HSE06": 16, "r²SCAN": 58}}, "with s-like spin": {"all_electron_a_in_HSE06_MHz": -255, "VASP's_error_percent": {"HSE06": -12, "r²SCAN": -9, "PBEsol": -10}}, "VASP's_error_in_b_in_HSE06_percent": 0}}, "¹⁷O": {"I": "5/2", "γ/2π_MHz/T": -5.774, "Q_barn": -0.0256, "natural_abundance_percent": 0.038, "tests_on_radicals": {"with s-like spin": {"all_electron_a_in_HSE06_MHz": -275, "VASP's_error_percent": {"HSE06": 3, "r²SCAN": 15, "PBEsol": 6}}, "with pure p spin": {"all_electron_a_in_HSE06_MHz": -58.8, "VASP's_error_percent": {"HSE06": 5, "r²SCAN": 69, "PBEsol": 19}}, "VASP's_error_in_b_in_HSE06_percent": 2}}, "²⁹Si": {"I": "1/2", "γ/2π_MHz/T": -8.465, "natural_abundance_percent": 4.6832, "tests_on_radicals": {"with s-like spin": {"all_electron_a_in_HSE06_MHz": -416, "VASP's_error_percent": {"HSE06": 1, "r²SCAN": -5, "PBEsol": 2}}, "with pure p spin": {"all_electron_a_in_HSE06_MHz": -145, "VASP's_error_percent": {"HSE06": 3, "r²SCAN": -15, "PBEsol": 8}}, "VASP's_error_in_b_in_HSE06_percent": -1}}}, "about_the_shells": "No symmetry was imposed on the runs. The approximate point group has those of the crystal's operations that keep the nearby atoms within 0.07 Å (0.2 Å in a flexible network, if its bonds match), and the main spins and their couplings within 15%, in HSE06 or on a mesh if one was run. Spins and tensors are averaged over it, since the supercell and its k-point often have less symmetry than the defect. Where they split like nuclei by more than that, the group found is too low. A shell is the nuclei of one element that lie about as far from the defect's middle and whose principal values match within about 5% of the largest, by symmetry or by chance. Its values are their mean, and its place, neighbours and axis are those of one of them. Only the defect's own atoms, those with the most spin and the most strongly coupled are given, and none that lies nearly as close to the defect's image in the next cell. The values are for one frozen structure, whose spin can be gathered on fewer atoms than ESR finds. A real centre that hops or tunnels between like distortions shows their average, and one on another of the host's sites may differ.", "approximate_point_group": "C1", "shells": [{"nucleus": "¹³C", "count": 1, "role": "the defect's own and the one with the most spin in HSE06", "place_Å": "0.16 -1.10 0.17", "neighbours": "1 O at 1.35 Å, 1 Si at 1.82 Å and 1 Zr at 2.13 Å", "spin_on_each_atom": {"HSE06": 0.632, "DD-PBE0": 0.662, "r²SCAN": 0.631, "PBEsol": 0.571}, "spin_in_its_sphere_in_HSE06": {"s": 0.02, "p": 0.291}, "isotropic_a_MHz": {"HSE06": 68.2, "DD-PBE0": 81.4, "r²SCAN": 118, "PBEsol": 46.9}, "core's_part_of_a_in_HSE06_MHz": -61.9, "axial_b_MHz": {"HSE06": 54.3, "DD-PBE0": 56.1, "r²SCAN": 56.6, "PBEsol": 48.8}, "principal_values_in_HSE06_MHz": [177, 16.0, 11.7], "axis_of_b_in_HSE06": "0.67 0.35 -0.65"}, {"nucleus": "⁹¹Zr", "count": 1, "role": "the defect's own", "place_Å": "-0.72 0.73 -0.50", "from_the_nearest_atom_with_the_most_spin_Å": 2.13, "neighbours": "5 O at 1.89 to 2.58 Å and 1 C at 2.13 Å", "spin_on_each_atom": {"HSE06": 0.072, "DD-PBE0": 0.061, "r²SCAN": 0.071, "PBEsol": 0.089}, "spin_in_its_sphere_in_HSE06": {"s": 0.001, "p": 0.002, "d": 0.04, "f": 0.001}, "isotropic_a_MHz": {"HSE06": 25.3, "DD-PBE0": 27.1, "r²SCAN": 19.2, "PBEsol": 24.1}, "axial_b_MHz": {"HSE06": -5.11, "DD-PBE0": -4.91, "r²SCAN": -4.7, "PBEsol": -5.55}, "principal_values_in_HSE06_MHz": [34.4, 26.5, 15.1], "axis_of_b_in_HSE06": "0.84 -0.04 -0.54", "quadrupole_coupling_eQVzz/h_MHz": {"HSE06": 24.3, "DD-PBE0": 24.4, "r²SCAN": 23.5, "PBEsol": 23.9}, "η_in_HSE06": 0.57}, {"nucleus": "¹⁷O", "count": 1, "place_Å": "1.12 -0.85 1.08", "from_the_nearest_atom_with_the_most_spin_Å": 1.35, "neighbours": "1 C at 1.35 Å and 1 Si at 1.65 Å", "spin_on_each_atom": {"HSE06": 0.127, "DD-PBE0": 0.12, "r²SCAN": 0.126, "PBEsol": 0.139}, "spin_in_its_sphere_in_HSE06": {"s": 0.002, "p": 0.098}, "isotropic_a_MHz": {"HSE06": -15.6, "DD-PBE0": -19.8, "r²SCAN": -27.8, "PBEsol": -6.49}, "core's_part_of_a_in_HSE06_MHz": 18.2, "axial_b_MHz": {"HSE06": -23.2, "DD-PBE0": -22.6, "r²SCAN": -22.5, "PBEsol": -23.9}, "principal_values_in_HSE06_MHz": [-62.1, 8.75, 6.51], "axis_of_b_in_HSE06": "0.73 0.30 -0.62", "quadrupole_coupling_eQVzz/h_MHz": {"HSE06": -9.47, "DD-PBE0": -9.76, "r²SCAN": -9.43, "PBEsol": -8.86}, "η_in_HSE06": 0.47}, {"nucleus": "²⁹Si", "count": 1, "place_Å": "-0.22 -2.20 -1.23", "from_the_nearest_atom_with_the_most_spin_Å": 1.82, "neighbours": "3 O at 1.60 to 1.72 Å and 1 C at 1.82 Å", "spin_on_each_atom": {"HSE06": 0.039, "DD-PBE0": 0.038, "r²SCAN": 0.033, "PBEsol": 0.039}, "spin_in_its_sphere_in_HSE06": {"s": -0.003, "p": 0.002, "d": 0.013}, "isotropic_a_MHz": {"HSE06": 25.5, "DD-PBE0": 31.5, "r²SCAN": 27.4, "PBEsol": 17.3}, "axial_b_MHz": {"HSE06": -3.62, "DD-PBE0": -3.72, "r²SCAN": -3.61, "PBEsol": -3.34}, "principal_values_in_HSE06_MHz": [30.3, 28.0, 18.3], "axis_of_b_in_HSE06": "0.63 0.77 -0.13"}, {"nucleus": "¹⁷O", "count": 1, "place_Å": "1.02 1.18 -1.22", "from_the_nearest_atom_with_the_most_spin_Å": 2.8, "neighbours": "1 Si at 1.61 Å and 1 Zr at 1.93 Å", "spin_on_each_atom": {"HSE06": 0.035, "DD-PBE0": 0.032, "r²SCAN": 0.038, "PBEsol": 0.043}, "spin_in_its_sphere_in_HSE06": {"s": 0.001, "p": 0.023}, "isotropic_a_MHz": {"HSE06": -8.09, "DD-PBE0": -9.06, "r²SCAN": -11.6, "PBEsol": -6.18}, "core's_part_of_a_in_HSE06_MHz": 3.85, "axial_b_MHz": {"HSE06": -4.95, "DD-PBE0": -4.5, "r²SCAN": -5.37, "PBEsol": -5.88}, "principal_values_in_HSE06_MHz": [-18.0, -3.47, -2.81], "axis_of_b_in_HSE06": "-0.48 0.88 -0.06", "quadrupole_coupling_eQVzz/h_MHz": {"HSE06": -2.97, "DD-PBE0": -3.08, "r²SCAN": -2.71, "PBEsol": -2.67}, "η_in_HSE06": 0.39}, {"nucleus": "¹⁷O", "count": 1, "place_Å": "0.98 -2.42 -2.26", "from_the_nearest_atom_with_the_most_spin_Å": 2.88, "neighbours": "2 Si at 1.60 to 1.62 Å", "spin_on_each_atom": {"HSE06": 0.02, "DD-PBE0": 0.019, "r²SCAN": 0.022, "PBEsol": 0.023}, "spin_in_its_sphere_in_HSE06": {"s": 0.001, "p": 0.015}, "isotropic_a_MHz": {"HSE06": -6.42, "DD-PBE0": -7.09, "r²SCAN": -7.23, "PBEsol": -5.01}, "core's_part_of_a_in_HSE06_MHz": 2.67, "axial_b_MHz": {"HSE06": -3.59, "DD-PBE0": -3.46, "r²SCAN": -4.05, "PBEsol": -3.93}, "principal_values_in_HSE06_MHz": [-13.6, -2.92, -2.73], "axis_of_b_in_HSE06": "-0.05 0.71 0.70", "quadrupole_coupling_eQVzz/h_MHz": {"HSE06": -5.14, "DD-PBE0": -5.25, "r²SCAN": -4.87, "PBEsol": -4.83}, "η_in_HSE06": 0.21}, {"nucleus": "¹⁷O", "count": 1, "place_Å": "-1.43 -1.41 2.84", "from_the_nearest_atom_with_the_most_spin_Å": 3.12, "neighbours": "2 Si at 1.60 to 1.61 Å", "spin_on_each_atom": {"HSE06": 0.009, "DD-PBE0": 0.009, "r²SCAN": 0.01, "PBEsol": 0.011}, "spin_in_its_sphere_in_HSE06": {"s": 0.001, "p": 0.004}, "isotropic_a_MHz": {"HSE06": -4.58, "DD-PBE0": -4.56, "r²SCAN": -5.4, "PBEsol": -4.77}, "core's_part_of_a_in_HSE06_MHz": 0.56, "axial_b_MHz": {"HSE06": -1.06, "DD-PBE0": -1.04, "r²SCAN": -1.24, "PBEsol": -1.11}, "principal_values_in_HSE06_MHz": [-6.71, -3.53, -3.51], "axis_of_b_in_HSE06": "-0.44 -0.04 0.90", "quadrupole_coupling_eQVzz/h_MHz": {"HSE06": -5.32, "DD-PBE0": -5.42, "r²SCAN": -5.08, "PBEsol": -5.05}, "η_in_HSE06": 0.18}, {"nucleus": "²⁹Si", "count": 1, "place_Å": "1.91 -1.86 2.11", "from_the_nearest_atom_with_the_most_spin_Å": 2.73, "neighbours": "4 O at 1.59 to 1.65 Å", "spin_on_each_atom": {"HSE06": 0.007, "DD-PBE0": 0.006, "r²SCAN": 0.007, "PBEsol": 0.008}, "spin_in_its_sphere_in_HSE06": {"p": 0.002, "d": 0.003}, "isotropic_a_MHz": {"HSE06": -3.76, "DD-PBE0": -3.43, "r²SCAN": -4.61, "PBEsol": -3.61}, "axial_b_MHz": {"HSE06": -1.41, "DD-PBE0": -1.37, "r²SCAN": -1.42, "PBEsol": -1.46}, "principal_values_in_HSE06_MHz": [-6.58, -2.58, -2.11], "axis_of_b_in_HSE06": "0.89 -0.39 0.24"}], "agreement_between_methods": {"about": "Each is against HSE06. The overlap is 1 − Σ|s − s′|/Σ(|s| + |s′|) over all atoms, and is 1 where their spins are the same. The counts and the mean are over the shells above that have a principal value of 5 MHz or more in HSE06, and the mean is of the changes' sizes, in the principal value whose axis lies nearest to that of HSE06's largest.", "DD-PBE0": {"overlap_of_the_atoms'_spins": 0.97, "shells_with_the_same_sign_of_a": "8 of 8", "same_strongest_shell": true, "mean_change_in_the_largest_principal_value_percent": 6}, "r²SCAN": {"overlap_of_the_atoms'_spins": 0.99, "shells_with_the_same_sign_of_a": "8 of 8", "same_strongest_shell": true, "mean_change_in_the_largest_principal_value_percent": 18}, "PBEsol": {"overlap_of_the_atoms'_spins": 0.94, "shells_with_the_same_sign_of_a": "8 of 8", "same_strongest_shell": true, "mean_change_in_the_largest_principal_value_percent": 9}}, "host_crystal": {"space_group": "P3_221", "primitive_cell_Å": ["4.9192 0.0000 0.0000", "-2.4596 4.2602 0.0000", "0.0000 0.0000 5.4160"], "supercell_matrix": [[-2, 1, 0], [-2, -3, 0], [2, 1, 2]], "nearest_image_Å": 13}, "run_times": ["a rough start in PBEsol or PBEsol+U, an HSE06 relaxation, and the couplings in HSE06 and then in the three other methods, in VASP (144 atoms): 6,928 s on 16 vCPUs (AMD EPYC)."]}